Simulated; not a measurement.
{"formula": "Li2HgPuCl8", "space_group": "P2/m", "property": "magnetic ground state among collinear orders", "method": {"name": "r²SCAN+rVV10", "program": "dft", "known_error": "On compounds of Ce, Yb and the actinides in our tests, it told rightly whether a magnet has a net moment or is an antiferromagnet in 29 of 41, and gave moments to 30 of 43 that have no magnetic order."}, "notes": ["The moments are spins alone, and a site's is that within a sphere whose radius is about 0.4 of its atom's shortest bond.", "The values with spin–orbit coupling rest on a further run, with no atom moved and the spins started along c. All the others leave it out. A small change in an actinide's spin doesn't show that the coupling matters little.", "A partly filled 5f shell has several states in r²SCAN, and a calculation can end in one that is up to 0.1 eV per atom above the lowest, with another gap and another ranking of the magnetic orders.", "The moments on plutonium are the spins alone, without the orbital moment, which opposes the spin and is usually as large or larger. The real moments on plutonium, and their order, may be quite different, or they may vanish.", "r²SCAN puts the filled 5f levels of plutonium too high and the empty ones too low, so the real gap may be much wider than r²SCAN's, as it was by 1.5 to 2 eV in our tests of three dioxides."], "caution": "Some of these results are doubtful; see the notes after them.", "values": {"magnetic_order": "ferromagnetic", "kind_of_order_is_decided_in_this_method": false, "net_moment_μB_per_formula_unit": 4.0, "magnetisation_T": 0.16, "site_moments_μB": {"Pu": 3.85}, "with_spin_orbit": {"sizes_of_spin_moments_μB": {"Pu": 3.65}, "net_spin_moment_μB_per_formula_unit": 3.84}, "without_it_on_the_same_k_points": {"sizes_of_spin_moments_μB": {"Pu": 3.85}, "net_spin_moment_μB_per_formula_unit": 4.0}, "list_of_orders": [{"order": "spins opposed in none of the Pu–Pu pairs at 5.97 Å, none at 6.09 Å and all at 8.02 Å", "energy_meV_per_magnetic_atom": -3.8}, {"order": "spins opposed in all of the Pu–Pu pairs at 5.97 Å, all at 6.09 Å and none at 8.02 Å", "energy_meV_per_magnetic_atom": -3.3}, {"order": "spins opposed in none of the Pu–Pu pairs at 5.97 Å, all at 6.09 Å and none at 8.02 Å", "energy_meV_per_magnetic_atom": -2.6}, {"order": "spins opposed in all of the Pu–Pu pairs at 5.97 Å, none at 6.09 Å and none at 8.02 Å", "energy_meV_per_magnetic_atom": -2.5}, {"order": "parallel spins", "energy_meV_per_magnetic_atom": 0}]}, "structure": {"cell": {"a": 5.97, "b": 8.021, "c": 6.087, "beta": 93.73}, "sites": [["Li", "2i", 0, 0.2422, 0], ["Hg", "1g", 0.5, 0, 0.5], ["Pu", "1h", 0.5, 0.5, 0.5], ["Cl", "2m", 0.2315, 0, 0.1794], ["Cl", "2n", 0.2197, 0.5, 0.163], ["Cl", "4o", 0.2568, 0.2714, 0.6778]], "relaxed_in": "r²SCAN+rVV10", "starting_structure": "a calculated one from the Alexandria database"}, "ground_state": {"method": "r²SCAN+rVV10", "program": "dft", "energy_above_hull_meV_per_atom": 40}, "notes_on_the_results": {"notes": ["By their coarse meshes of k-points, the list's energies can be several meV off.", "The magnetic order is undecided, since the lowest states are too close to rank with confidence. One of them has opposed spins and no net moment, and the values are for another.", "This is the lowest state found from eight collinear starts. The list's distances and energies, per Pu, are from rougher runs with fewer k-points, on the structure relaxed from parallel spins. With the full k-points, and relaxed only where that promised a gain, the best other state lies within 0.1 meV per Pu of it. The list leaves out further states, from −2.3 up."]}}